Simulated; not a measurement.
{"formula": "C10H6CdN10O6", "space_group": "C2/c", "property": "effective masses", "method": {"name": "r²SCAN+rVV10 without spin–orbit coupling or phonons, as the bare bands' conductivity masses, averaged over each edge's carriers at 300 K", "program": "The DFT code and BoltzTraP2 26.3.1"}, "notes": ["A carrier's mass is the harmonic mean over directions.", "The distance to the next band is the least at one k-point, among the states within 0.1 eV of the edge.", "A density-of-states mass gives the effective density of states at 300 K, and can lie under the conductivity mass where a band isn't parabolic.", "Values are capped at 50 mₑ. A heavier mass is only rough, and the interpolation's noise can make it far too light.", "Coordinates of k are in the reciprocal axes of the conventional cell.", "The remaining notes are on the crystal's structure and ground state.", "The gap in r²SCAN+rVV10 is typically 20 to 30% too narrow, by our tests."], "caution": "Some of these results are doubtful; see the notes after them.", "values": {"electron_mass_mₑ": "over 50", "electron_masses_by_direction_mₑ": {"along c": 29, "along b": "over 50", "normal to the bc plane": "over 50"}, "electron_density_of_states_mass_mₑ": 18, "effective_density_of_conduction_states_at_300_K_per_cm3": 1.9e+21, "conduction_bottom_at": "zone-boundary point k = (1, 0, 0)", "distance_to_the_next_conduction_band_eV": 0.0, "hole_mass_mₑ": 5.2, "hole_masses_by_direction_mₑ": {"along c": 1.9, "normal to the bc plane": 22, "along b": "over 50"}, "hole_density_of_states_mass_mₑ": 8.8, "effective_density_of_valence_states_at_300_K_per_cm3": 6.5e+20, "valence_top_at": "zone-boundary point k = (1, 0, 0)", "distance_to_the_next_valence_band_eV": 0.0}, "structure": {"cell": {"a": 17.902, "b": 6.243, "c": 13.828, "beta": 108.41}, "sites": [["Cd", "4e", 0, 0.2433, 0.25], ["C", "8f", 0.0528, 0.4576, 0.5846], ["C", "8f", 0.1138, 0.4141, 0.6814], ["C", "8f", 0.1661, 0.4839, 0.8508], ["C", "8f", 0.1748, 0.271, 0.6876], ["C", "8f", 0.227, 0.3406, 0.8561], ["O", "8f", 0.0043, 0.048, 0.6386], ["O", "8f", 0.098, 0.1852, 0.9747], ["O", "8f", 0.1131, 0.053, 0.3676], ["N", "8f", 0.0057, 0.4095, 0.4149], ["N", "8f", 0.0597, 0.3653, 0.5005], ["N", "8f", 0.0698, 0.0617, 0.9027], ["N", "8f", 0.1091, 0.4809, 0.2637], ["N", "8f", 0.2314, 0.2338, 0.7747], ["H", "8f", 0.1631, 0.4284, 0.4171], ["H", "8f", 0.1765, 0.1853, 0.6201], ["H", "8f", 0.2264, 0.1852, 0.0725]], "relaxed_in": "r²SCAN+rVV10", "starting_structure": "a measured one from the Crystallography Open Database"}, "ground_state": {"method": "r²SCAN+rVV10", "program": "dft", "energy_above_hull_meV_per_atom": 535, "magnetic_order": "none"}, "notes_on_the_results": {"notes": ["Electrons, whose edge lies at the zone-boundary point k = (1, 0, 0): 28.8 mₑ along c, 220 along b and 510 normal to the bc plane, with a harmonic mean of 73. Their density-of-states mass, with all bands and valleys, is 17.6 mₑ. At the edge's own wavevector, the next band lies 0.04 eV higher. Among the states within 0.1 eV of the edge, that vertical distance falls to zero.", "Holes, whose edge lies at the zone-boundary point k = (1, 0, 0): 1.89 mₑ along c, 21.9 normal to the bc plane and 150 along b, with a harmonic mean of 5.16. Their density-of-states mass, with all bands and valleys, is 8.76 mₑ. At the edge's own wavevector, the next band lies 0.17 eV lower. Among the states within 0.1 eV of the edge, that vertical distance falls to zero.", "The gap of these bands, 1.62 eV, is well under HSE06's with spin–orbit coupling, 2.91, so their edges may be other states than the real ones, or have other shapes."], "on_the_method": {"known_error": "We have no test on bands as narrow as its electrons' and holes', whose masses depend strongly on the functional, and whose real carriers often hop as small polarons."}}, "run_times": {"this_property": ["r²SCAN+rVV10 single point with band energies, 6 runs (66 atoms, 16 k-points): from 8 s (bands at 1 k-point) to 2.1 min (bands at 320 k-points) on 16 vCPUs (AMD EPYC), summing to 6.7 min.", "BoltzTraP2, band interpolation and Boltzmann transport (66 atoms, 10 bands, 337 irreducible k-points): 4 s on 4 vCPUs (AMD EPYC).", "Together these used 1.8 vCPU-hours."]}}